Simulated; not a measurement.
{"formula": "CaBi2O4", "space_group": "Imma", "property": "Seebeck coefficient against doping and temperature", "of": {"carriers": "electrons"}, "method": {"name": "Boltzmann equation at a constant relaxation time, on r²SCAN's bands with spin–orbit coupling", "program": "The DFT code and BoltzTraP2 26.3.1", "known_error": "In our only tests with gaps over 1 eV in r²SCAN, on three oxides and TiCoSb, whose gaps reach 2.2 eV, it fell short of all 14 measured coefficients, typically by a third."}, "notes": ["BoltzTraP2 interpolated the bands from 156 k-points that symmetry leaves distinct, and misses further points near the edges by about 1 meV.", "Each mass is that of one parabolic band with as many electrons and the same conductivity or Seebeck coefficient.", "The values without an axis are for grains of all orientations side by side.", "While one sign of carrier conducts, the coefficient depends on how the relaxation time changes with energy, and not on its length. The second set of values has scattering in proportion to the density of states, which in doped crystals missed measurements by more, nearly always falling short, and sometimes had the wrong sign.", "The highest power factor is sought among the dopings of 10¹⁷ to 10²¹ per cm³ that give the coefficient the carriers' own sign, and leave the Fermi level within 0.5 eV of the gap.", "Doping only moves the Fermi level in the static crystal's bands, which is crude at 10²¹ per cm³. Phonon drag and polarons are left out, and whether the crystal can be so doped or so heated isn't calculated.", "The remaining notes are on the crystal's structure and ground state.", "The gap in r²SCAN is typically 20 to 30% too narrow, by our tests.", "With spin–orbit coupling a gap in r²SCAN is usually too narrow, so it needn't be nearer the real one than the gap without."], "values": {"net_doping_per_cm3": [1e+18, 1e+19, 1e+20, 1e+21], "seebeck_coefficient_microvolt_per_K": {"300 K": [-547, -352, -177, -56], "600 K": [-658, -460, -268, -102], "900 K": [-708, -512, -316, -131]}, "seebeck_coefficient_with_scattering_by_density_of_states_microvolt_per_K": {"300 K": [-469, -273, -99, 1], "600 K": [-573, -376, -185, -37], "900 K": [-636, -439, -244, -75]}, "seebeck_coefficient_by_axis_microvolt_per_K": {"a": {"300 K": [-620, -423, -234, -95], "600 K": [-729, -531, -335, -156], "900 K": [-768, -573, -375, -180]}, "b": {"300 K": [-536, -340, -164, -36], "600 K": [-634, -436, -243, -67], "900 K": [-677, -481, -284, -93]}, "c": {"300 K": [-540, -344, -169, -45], "600 K": [-643, -446, -253, -81], "900 K": [-691, -493, -297, -108]}}, "conductivity_over_relaxation_time_1e18_per_ohm_m_s": {"300 K": [0.029, 0.29, 2.7, 18], "600 K": [0.022, 0.22, 2.1, 15], "900 K": [0.016, 0.16, 1.6, 12]}, "conductivity_over_relaxation_time_by_axis_1e18_per_ohm_m_s": {"a": {"300 K": [0.01, 0.11, 1.2, 16], "600 K": [0.014, 0.14, 1.4, 15], "900 K": [0.014, 0.14, 1.4, 14]}, "b": {"300 K": [0.041, 0.4, 3.6, 20], "600 K": [0.026, 0.26, 2.5, 15], "900 K": [0.017, 0.17, 1.6, 11]}, "c": {"300 K": [0.036, 0.36, 3.3, 20], "600 K": [0.025, 0.25, 2.4, 15], "900 K": [0.017, 0.17, 1.7, 12]}}, "undoped_seebeck_coefficient_microvolt_per_K": {"900 K": -118}, "undoped_seebeck_coefficient_with_scattering_by_density_of_states_microvolt_per_K": {"900 K": -324}, "undoped_seebeck_coefficient_by_axis_microvolt_per_K": {"a": {"900 K": 113}, "b": {"900 K": 24}, "c": {"900 K": -749}}, "undoped_conductivity_over_relaxation_time_1e18_per_ohm_m_s": {"900 K": 0.00099}, "undoped_conductivity_over_relaxation_time_by_axis_1e18_per_ohm_m_s": {"a": {"900 K": 0.0011}, "b": {"900 K": 0.0012}, "c": {"900 K": 0.00067}}, "undoped_carriers_of_each_sign_per_cm3": {"900 K": 3.4e+16}, "fermi_level_above_the_conduction_band_bottom_eV": {"300 K": [-0.1, -0.04, 0.04, 0.17], "600 K": [-0.27, -0.15, -0.02, 0.14], "900 K": [-0.47, -0.29, -0.1, 0.11]}, "conductivity_mass_in_electron_masses": {"300 K": [0.97, 0.98, 1.0, 1.5], "600 K": [1.3, 1.3, 1.4, 1.9], "900 K": [1.7, 1.7, 1.8, 2.3]}, "seebeck_mass_in_electron_masses": {"300 K": [1.5, 1.5, 1.7, 1.9], "600 K": [1.8, 1.8, 1.8, 1.8], "900 K": [1.8, 1.8, 1.8, 1.7]}, "highest_power_factor_over_relaxation_time_1e10_W_per_m_K2_s": {"300 K": 9.4, "600 K": 19, "900 K": 24}, "doping_at_that_power_factor_per_cm3": {"300 K": 2e+20, "600 K": 4e+20, "900 K": 5e+20}, "seebeck_coefficient_at_that_power_factor_microvolt_per_K": {"300 K": -126, "600 K": -166, "900 K": -181}, "gap_of_these_bands_eV": 1.49}, "structure": {"cell": {"a": 6.867, "b": 7.062, "c": 9.791}, "sites": [["Ca", "4a", 0, 0, 0], ["Bi", "4c", 0.25, 0.25, 0.25], ["Bi", "4e", 0, 0.25, 0.6255], ["O", "8h", 0, 0.0168, 0.241], ["O", "8i", 0.2365, 0.25, 0.0076]], "relaxed_in": "r²SCAN", "starting_structure": "a calculated one from the Alexandria database"}, "ground_state": {"method": "r²SCAN", "program": "dft", "energy_above_hull_meV_per_atom": 119, "magnetic_order": "none"}, "notes_on_the_results": {"notes": ["The bands have a gap of 1.49 eV, against a gap of 1.95 eV without spin–orbit coupling.", "Within 0.3 eV of their bottom, the conduction bands have minima at the zone-boundary point k = (0, 0, 1) (one valley) and at the zone-boundary point k = (0, 0.5, 0.5) (2 valleys, 0.05 eV higher). Here k is in the reciprocal axes of the conventional cell. Valleys with a barrier of under 15 meV between them count as one.", "The undoped values hang on the gap, and the coefficient above all on the assumption that electrons and holes have the same relaxation time. At 900 K they hold only for a perfect crystal, since a real one's defects can outnumber so few carriers. At 300 and 600 K the gap is too wide for the sums to give them.", "The remaining notes are on the crystal's structure and ground state.", "The crystal lies 119 meV per atom above another structure of this formula, one from the Materials Project in space group C2/c."]}, "run_times": {"this_property": ["r²SCAN+SOC single point with band energies, 3 runs (14 atoms, 48 k-points): from 13 s (bands at 9 k-points) to 97 s (bands at 149 k-points) on 16 vCPUs (Intel Xeon), summing to 2.2 min.", "BoltzTraP2, band interpolation and Boltzmann transport (14 atoms, 7 bands, 156 irreducible k-points): 4 s on 4 vCPUs (AMD EPYC).", "BoltzTraP2, band interpolation and search for valleys (14 atoms, 7 bands, 156 irreducible k-points): 2 s on 4 vCPUs (AMD EPYC).", "Together these used 36 vCPU-minutes."]}}